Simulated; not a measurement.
{"formula": "HfCo5", "space_group": "P6/mmm", "property": "relaxed structure and formation energy", "method": {"name": "r²SCAN", "program": "dft", "known_error": "On magnetic metals in our tests, it missed measured formation enthalpies by 0.08 eV per atom and volumes by 2% on average. Its competing phases and elements may have used any of our builds. Put on one zero, their energies agreed within 0.13 meV per atom in nine of ten, but about one magnetic run in fifty ended in another state."}, "notes": ["A learned potential took the relaxation's first steps, and DFT finished it. No distortion of lower symmetry was looked for, except any that an order of spins or orbitals brings, so the crystal may be unstable against one.", "The values with spin–orbit coupling rest on a further run, with no atom moved and the spins started along c. All the others leave it out.", "The hull is built from a list of measured and predicted phases of these elements, in the same method. Most of those were relaxed by a learned potential and then loosely by DFT, which in a few left the potential's cell as it was.", "In our tests the cohesive energies of 22 transition metals missed by 0.4 eV per atom on average, and a compound carries its elements' errors in proportion.", "The states at the Fermi level are averaged over about 0.1 eV.", "A label such as Co1 counts that element's sites, in the structure's order.", "The formation energy is relative to hcp Hf and ferromagnetic fcc Co (lower in r²SCAN than its usual form).", "r²SCAN puts the magnetic metals Cr, Fe and Co too low in energy beside many of their compounds, so one that has been made can seem unstable, most of all where that element is among its competing phases. In our tests, the formation energies of CoSb, Co₂P, Zr₂Co, HfCo₂, FeGe, FeSi and Cr₃Si lay about 0.1 to 0.2 eV per atom above measured ones, but those of Pt's alloys with Cr or Fe (CrPt₃, FePt, FePt₃ and Fe₃Pt) lay about as far below.", "r²SCAN can give a metal moments that are too large, or that the real one lacks, and can choose the wrong order."], "values": {"formation_energy_eV_per_atom": -0.08, "energy_above_hull_meV_per_atom": 90, "cohesive_energy_eV_per_atom": 5.08, "band_gap_eV": 0.0, "states_at_fermi_level_per_eV_per_atom": 1.05, "unenhanced_sommerfeld_coefficient_mJ_per_K2_per_mol_of_atoms": 2.47, "density_g_per_cm3": 10.27, "volume_Å3_per_atom": 12.76, "magnetic_order": "ferromagnetic", "kind_of_order_is_decided_in_this_method": true, "net_moment_μB_per_formula_unit": 7.51, "formation_energy_with_spin_orbit_eV_per_atom": -0.082, "band_gap_with_spin_orbit_eV": 0.0, "states_at_fermi_level_with_spin_orbit_per_eV_per_atom": 1.09, "dimensions_of_bonding": 3, "is_polar": false, "nearest_neighbours_Å": {"Co–Co": 2.36, "Hf–Co": 2.73}, "neighbours": {"Hf": "18 Co (6 at 2.73 and 12 at 3.08 Å)", "Co1": "9 Co (6 at 2.40 and 3 at 2.73 Å) and 3 Hf at 2.73 Å", "Co2": "8 Co (4 at 2.36 and 4 at 2.40 Å) and 4 Hf at 3.08 Å [icosahedron]"}, "shortest_distances_of_other_pairs_Å": {"Hf–Hf": 3.95}, "lowest_mixture_of_other_formulas": [{"formula": "Hf6Co23", "space_group": "Fm-3m", "share_of_atoms": 0.806, "formation_energy_eV_per_atom": -0.211, "structure_is_from": "the Materials Project"}, {"formula": "Co", "share_of_atoms": 0.194}], "energy_above_that_mixture_meV_per_atom": 90}, "structure": {"cell": {"a": 4.728, "c": 3.953}, "sites": [["Hf", "1a", 0, 0, 0], ["Co", "2c", "1/3", "2/3", 0], ["Co", "3g", 0.5, 0, 0.5]], "relaxed_in": "r²SCAN", "before_relaxation": {"source": "a calculated one from the Alexandria database", "space_group": "P6/mmm", "cell": {"a": 4.735, "c": 3.962}, "sites": [["Hf", "1a", 0, 0, 0], ["Co", "2c", "1/3", "2/3", 0], ["Co", "3g", 0.5, 0, 0.5]]}}, "notes_on_the_results": {"notes": ["Another structure of this formula, one built by analogy in space group F-43m, lies 44 meV per atom below the crystal. That structure has a formation energy of −0.125 eV per atom and 12.4 Å³ per atom, and is listed with 6 atoms in its primitive cell. On its own mesh of k-points, that structure's gap is zero in r²SCAN."]}, "run_times": {"relaxation_and_ground_state": ["The learned potential PET-OMat, first guess at the structure, which DFT may not use (6 atoms): 7 s on 4 vCPUs (AMD EPYC).", "r²SCAN single point, 2 runs (6 atoms, spin-polarised): 23 s (150 k-points) and 49 s (810 k-points, light settings) on 4 vCPUs (Intel Xeon).", "r²SCAN relaxation (6 atoms, 640 k-points, spin-polarised, 6 steps): 34 s on 4 vCPUs (Intel Xeon).", "r²SCAN relaxation, 4 runs (spin-polarised): from 6 s (6 atoms, 1,573 k-points, 4 steps) to 57 s (12 atoms, 726 k-points, 7 steps) on 16 vCPUs, summing to 1.9 min.", "r²SCAN single point, 9 runs: from 13 s (6 atoms, 810 k-points, light settings) to 1.9 min (6 atoms, 810 k-points, spin-polarised, light settings) on 4 vCPUs (Intel Xeon), summing to 6.2 min.", "r²SCAN single point, 5 runs (12 atoms, spin-polarised): from 7 s (405 k-points, light settings) to 24 s (500 k-points, light settings) on 16 vCPUs, summing to 69 s.", "r²SCAN single point with band energies (6 atoms, 1,573 k-points, bands at 234 k-points, spin-polarised): 23 s on 16 vCPUs (Intel Xeon).", "r²SCAN single point with density of states (6 atoms, 288 k-points, 2,304-point k-mesh for the density of states, spin-polarised): 26 s on 4 vCPUs (Intel Xeon).", "r²SCAN+SOC single point with density of states (6 atoms, 288 k-points, 2,304-point k-mesh for the density of states): 44 s on 16 vCPUs (Intel Xeon).", "Together these used 1.7 vCPU-hours."]}}